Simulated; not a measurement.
{"formula": "Ba2CoMoO6", "space_group": "Fm-3m", "property": "surface energy and band edges", "of": {"face": "(1 0 0)", "terminations": ["O, with 2 Ba at 0.10 Å beneath it as cut", "CoMoO4, with O at 1.93 Å beneath it as cut"]}, "method": {"name": "r²SCAN+U (U = 2.3 eV on Co and 2.7 eV on Mo) on a slab", "program": "dft", "known_error": "Magnets with a gap are untested, and on ten faces of other crystals ionisation energies were on average 0.8 eV too low in r²SCAN and 0.4 eV off in HSE06, and up to 1.7 and 1.1 too low. No slab in those tests had a U."}, "notes": ["The slab was started in the crystal's magnetic order, and no other was tried at the face.", "The band edges are the crystal's own, and leave out the face's states in the gap, which either side may hold.", "The moments are sizes, for each element's outermost atoms, however deep those lie. Each is within a sphere whose radius is about 0.4 of its atom's shortest bond, so a change in that bond at the face changes the value by that alone.", "The cut breaks 24.4 Ba–O (2.86 to 2.88 Å), 3.0 Co–O (2.13 Å) and 3.0 Mo–O (1.93 Å) bonds per nm², for the two new faces together.", "The slab's two sides differ, so its energy and stress are their means, and any pair of numbers is in the order of the terminations.", "The slab is bare and stoichiometric. A learned potential (PET-OMat) chose its cut and starting positions, from which r²SCAN+U relaxed it, with its middle held. A reconstruction may have been missed.", "The remaining notes are on the crystal's structure and ground state.", "In our tests on oxides, the gap in r²SCAN with a U missed measured ones by 0.5 eV on average, and was about as often too wide as too narrow.", "r²SCAN+U can choose the wrong magnetic order, or give one to a crystal that really has none."], "caution": "Some of these results are doubtful; see the notes after them.", "structure": {"cell": {"a": 8.104}, "sites": [["Ba", "8c", 0.25, 0.25, 0.25], ["Co", "4a", 0, 0, 0], ["Mo", "4b", 0.5, 0.5, 0.5], ["O", "24e", 0.2623, 0, 0]], "relaxed_in": "r²SCAN+U (U = 2.3 eV on Co and 2.7 eV on Mo)", "starting_structure": "a measured one from the Crystallography Open Database", "slab": {"atoms": 100, "thickness_A": 20.3, "surface_cell": {"a": 5.73, "b": 11.45, "gamma": 90.0}}}, "values": {"mean_surface_energy_J_per_m2": 1.14, "ionisation_energy_eV": [3.64, 6.3], "electron_affinity_eV": [1.45, 4.11], "filled_surface_states_above_valence_top_eV": 0.69, "mean_tensile_surface_stress_averaged_over_directions_N_per_m": 2.0, "outer_atoms_move_out_from_slab_middle_A": [{"O": -0.01}, {"O": -0.01, "Mo": -0.18, "Co": -0.02}], "moment_within_spheres_of_topmost_atoms_μB": [{"Co": 2.56}, {"Co": 2.62}], "their_moment_within_spheres_in_the_crystal_μB": [{"Co": 2.64}, {"Co": 2.64}]}, "ground_state": {"method": "r²SCAN+U", "program": "dft", "energy_above_hull_meV_per_atom": 0, "magnetic_order": "antiferromagnetic"}, "notes_on_the_results": {"notes": ["A calculation of the band edges in HSE06 failed.", "In the slab's middle, the orbitals that have a U started from the crystal's own filling. Near its faces they went on from a thinner slab's, which had started from that too. The free atoms were slightly shaken. Some or all of the outer Co ions ended in another filling than the crystal's. The outer ions' other fillings weren't searched, and one may lie lower.", "Another cut of this face gives 1.18 J/m²."]}, "run_times": {"this_property": ["The learned potential PET-OMat, first guess at the structure, which DFT may not use (20 atoms): 8 s on 4 vCPUs (Intel Xeon).", "The learned potential PET-OMat, screening and relaxations of candidate slabs, 4 runs: from 81 s (at most 96 atoms, 1 face) to 4.0 min (at most 200 atoms, 2 faces) on 16 vCPUs, summing to 9.9 min.", "r²SCAN+U relaxation in a fixed cell, 11 runs (spin-polarised): from 59 s (20 atoms, 48 k-points, 6 steps) to 15 min (120 atoms, 6 k-points, cell with vacuum, 8 steps) on 16 vCPUs (AMD EPYC), summing to 69 min.", "r²SCAN+U single point, 14 runs (spin-polarised): from 16 s (20 atoms, 81 k-points) to 6.7 min (120 atoms, 9 k-points, cell with vacuum) on 16 vCPUs (AMD EPYC), summing to 37 min.", "r²SCAN+U single point (20 atoms, 48 k-points, spin-polarised): 39 s on 4 vCPUs (AMD EPYC).", "r²SCAN+U single point with band energies, 4 runs (spin-polarised, cell with vacuum): from 8.1 min (100 atoms, 8 k-points, bands at 22 k-points) to 19 min (120 atoms, 12 k-points, bands at 22 k-points) on 16 vCPUs (AMD EPYC), summing to 46 min.", "r²SCAN+U single point with band energies (20 atoms, 30 k-points, bands at 1 k-point, spin-polarised): 24 s on 4 vCPUs (AMD EPYC).", "HSE06 single point with band energies (20 atoms, 30 k-points, bands at 3 k-points, spin-polarised): 93 s on 16 vCPUs (AMD EPYC).", "HSE06 single point (80 atoms, 4 k-points, spin-polarised, cell with vacuum): 4.3 h on 32 vCPUs (AMD EPYC).", "HSE06 single point, with its SCF unconverged, 4 runs (60 atoms, 6 k-points, spin-polarised, cell with vacuum): 12 to 43 min each on 16 vCPUs (AMD EPYC), summing to 97 min.", "Together these used 206 vCPU-hours.", "These runs were for 4 cuts of its faces together."]}}